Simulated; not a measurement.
{"property": "energy of a planar fault", "host": "GaP", "host_structure": "wurtzite", "fault": "inversion domain boundary of the type IDB* on (1 0 -1 0)", "series": ["The inversion domain boundary of the type IDB* on (1 0 -1 0) in wurtzite crystals", "Planar faults in wurtzite GaP"], "definition": "The energy is the excess over the perfect crystal, for each unit of the fault's area. The two elements change places across the boundary, and one side is shifted by c/2, so that as built no like atoms bond.", "method": "r²SCAN, with plane waves and PAW, in a periodic cell of 72 atoms with no vacuum, and two boundaries in its 60 Å. The learned potential PET-MAD relaxed 4 shaken starts, and 4 in cells doubled in the plane. r²SCAN relaxed the ideal structure, the potential's lowest and a shake of the best, with the atoms and the cell's third vector free. No atom was added or removed. The plane waves faded out smoothly about a cutoff of 360 eV, with Gaussian smearing of 0.01 eV, and energies are taken to zero width. It was relaxed on 7×4×1 k-points, and its energy is on 12×7×1. The DFT code's search for lower electronic states ran on each final structure, and included magnetic ones. HSE06, PBEsol and LDA repeated it as single points on r²SCAN's structures, at 300, 300 and 300 eV. The structures were scaled by 0.997 for PBEsol and 0.989 for LDA, which brings the pure host to that functional's own volume. HSE06 took the coarser mesh, and its energies add r²SCAN's change from that to the finer one. TASK gave band edges alone. There is no spin–orbit coupling, and no vibration or temperature. Neighbours are listed out to 2.88 Å, or to 1.22 times the nearest one's distance if that is more.", "known_errors": "Boundaries of this sort haven't been checked against measurements. Cells half as long again moved 14 faults' energies by 1.2 mJ/m² (0.5%) on average, and at most by 9 (2.5%). A search with about three times the starts changed none of 19 boundaries drawn at random.", "fault_energy_mJ_per_m2": {"r2SCAN": 251, "HSE06": 245, "PBEsol": 240, "LDA": 260}, "agreement": "The methods agree on the sign. They span 20, or 8% of their mean size.", "band_edges": {"about": "These are one-electron levels of the repeated cell, with no exciton. Each shift is from the perfect crystal's edge, aligned by the atoms' potentials midway between faults, and a narrowing over the gap means that the bands overlap. r²SCAN looked for the edges at the crystal's valleys and along lines of the plane's zone, and the other functionals took its best k-points, which are in the cell's first two reciprocal vectors. A share is a level's within 4 Å of a fault's middle, where 22% of the atoms lie. A level that the fault binds weakly or repels depends on the faults' spacing. A shift away from the gap comes from the repetition, and a lone fault has none. Against 12 measured falls of an exciton's energy at stacking faults, HSE06's narrowing had a median error of 23% (0.03 eV). It was within 15% for six of seven faults in 4H-SiC and 78% too large for the (4,1) fault, and 31 to 52% too small in GaN, ZnO and GaAs. Other boundaries' levels weren't checked. Cells half as long again moved five narrowings by 0.02 eV (14%) on average, and more than doubled 3C-SiC's, which is polar.", "HSE06": {"perfect_gap_eV": 2.176, "narrowing_eV": -0.004, "last_filled_level": {"shift_eV": -0.013, "share_near_a_fault": 0.21, "k_in_the_plane": [0.0, 0.0]}, "first_empty_level": {"shift_eV": -0.009, "share_near_a_fault": 0.21, "k_in_the_plane": [0.0, 0.0]}}, "r2SCAN": {"perfect_gap_eV": 1.741, "narrowing_eV": -0.002, "last_filled_level": {"shift_eV": -0.013, "share_near_a_fault": 0.21, "k_in_the_plane": [0.0, 0.0]}, "first_empty_level": {"shift_eV": -0.01, "share_near_a_fault": 0.21, "k_in_the_plane": [0.0, 0.0]}}, "TASK": {"perfect_gap_eV": 2.324, "narrowing_eV": 0.038, "last_filled_level": {"shift_eV": -0.012, "share_near_a_fault": 0.22, "k_in_the_plane": [0.0, 0.0]}, "first_empty_level": {"shift_eV": -0.05, "share_near_a_fault": 0.56, "k_in_the_plane": [0.0, 0.0]}}, "agreement_on_the_narrowing": "A method is within 0.01 of zero, so the sign is unsure. They span 0.042, or 286% of their mean size."}, "at_the_fault_r2SCAN": {"energy_for_each_cell_of_the_plane_meV": 382.3, "area_of_that_cell_ang2": 24.35, "on_the_coarser_mesh_mJ_per_m2": 252, "expansion_along_the_normal_ang": 0.072, "nearest_inequivalent_atoms": [{"element": "Ga", "height_ang": -4.48, "neighbours_ang": "3 P at 2.358, 1 P at 2.367", "bader_charge_e": 0.93}, {"element": "P", "height_ang": -4.47, "neighbours_ang": "3 Ga at 2.360, 1 Ga at 2.367", "bader_charge_e": -0.93}, {"element": "P", "height_ang": -2.27, "neighbours_ang": "2 Ga at 2.342, 1 Ga at 2.350, 1 Ga at 2.359", "bader_charge_e": -0.93}, {"element": "Ga", "height_ang": -2.24, "neighbours_ang": "2 P at 2.342, 1 P at 2.350, 1 P at 2.363", "bader_charge_e": 0.94}, {"element": "Ga", "height_ang": -1.21, "neighbours_ang": "2 P at 2.342, 1 P at 2.372, 1 P at 2.380", "bader_charge_e": 0.93}, {"element": "P", "height_ang": -1.16, "neighbours_ang": "2 Ga at 2.342, 1 Ga at 2.372, 1 Ga at 2.380", "bader_charge_e": -0.94}]}, "starts_on_the_coarser_mesh_r2SCAN": [{"start": "the ideal structure", "atoms": 72, "energy_mJ_per_m2": 252, "sideways_move_from_the_ideal_ang": 0.15, "ended": "as the one given"}, {"start": "the potential's lowest", "atoms": 72, "energy_mJ_per_m2": 252, "sideways_move_from_the_ideal_ang": 0.15}, {"start": "a shake of the best", "atoms": 72, "energy_mJ_per_m2": 252, "sideways_move_from_the_ideal_ang": 0.15}], "perfect_crystal_r2SCAN": {"space_group": "P6_3mc (186)", "unstrained_cell_to_which_the_indices_refer": {"a_ang": 3.842, "b_ang": 3.842, "c_ang": 6.338, "alpha": 90.0, "beta": 90.0, "gamma": 120.0}, "bulk_modulus_at_fixed_shape_and_sites_GPa": 88, "unstrained_gap_eV": 1.74, "atoms": [{"element": "Ga", "neighbours_ang": "3 P at 2.358, 1 P at 2.369", "bader_charge_e": 0.93}, {"element": "P", "neighbours_ang": "3 Ga at 2.358, 1 Ga at 2.369", "bader_charge_e": -0.93}]}, "structure_r2SCAN": {"space_group": "Pnnm (58)", "cell_ang": [[3.842, 0.0, 0.0], [0.0, 6.338, 0.0], [0.0, 0.0, 60.042]], "atoms_ang": ["Ga 0.000 6.251 1.034", "P 0.000 3.882 1.032", "Ga 1.921 3.082 2.141", "P 1.921 0.713 2.143", "Ga 1.921 6.252 4.362", "P 1.921 3.883 4.359", "Ga 0.000 3.082 5.467", "P 0.000 0.713 5.472", "Ga 0.000 6.253 7.693", "P 0.000 3.884 7.684", "Ga 1.921 3.080 8.789", "P 1.921 0.712 8.805", "Ga 1.921 6.246 11.027", "P 1.921 3.895 11.003", "Ga 0.000 3.073 12.061", "P 0.000 0.701 12.106", "P 0.000 3.247 14.435", "Ga 0.000 0.876 14.480", "P 1.921 6.391 15.538", "Ga 1.921 4.041 15.514", "P 1.921 3.236 17.736", "Ga 1.921 0.869 17.751", "P 0.000 6.403 18.856", "Ga 0.000 4.033 18.848", "P 0.000 3.235 21.068", "Ga 0.000 0.866 21.074", "P 1.921 6.404 22.182", "Ga 1.921 4.035 22.178", "P 1.921 3.236 24.398", "Ga 1.921 0.867 24.400", "P 0.000 6.404 25.509", "Ga 0.000 4.035 25.507", "P 0.000 3.236 27.726", "Ga 0.000 0.867 27.727", "P 1.921 6.405 28.836", "Ga 1.921 4.036 28.835", "P 1.921 3.235 31.053", "Ga 1.921 0.866 31.055", "P 0.000 6.404 32.164", "Ga 0.000 4.035 32.162", "P 0.000 3.235 34.380", "Ga 0.000 0.866 34.383", "P 1.921 6.404 35.493", "Ga 1.921 4.035 35.488", "P 1.921 3.234 37.706", "Ga 1.921 0.864 37.714", "P 0.000 6.405 38.826", "Ga 0.000 4.038 38.810", "P 0.000 3.222 41.024", "Ga 0.000 0.872 41.048", "P 1.921 6.416 42.127", "Ga 1.921 4.045 42.082", "Ga 1.921 6.242 44.501", "P 1.921 3.870 44.456", "Ga 0.000 3.077 45.535", "P 0.000 0.726 45.559", "Ga 0.000 6.249 47.773", "P 0.000 3.881 47.757", "Ga 1.921 3.084 48.869", "P 1.921 0.715 48.877", "Ga 1.921 6.251 51.095", "P 1.921 3.882 51.090", "Ga 0.000 3.083 52.199", "P 0.000 0.714 52.203", "Ga 0.000 6.251 54.421", "P 0.000 3.882 54.419", "Ga 1.921 3.082 55.528", "P 1.921 0.713 55.530", "Ga 1.921 6.251 57.748", "P 1.921 3.882 57.747", "Ga 0.000 3.082 58.856", "P 0.000 0.713 58.857"]}, "run_times": ["r²SCAN relaxation of the perfect crystal, in the DFT code (4 atoms): 10 s on 8 vCPUs (AMD EPYC).", "a search of a boundary's structures on the learned potential PET-MAD (72 atoms): 51 s on 16 vCPUs (Intel Xeon).", "r²SCAN relaxation of a fault, with single points of it and of the perfect crystal, in the DFT code (72 atoms): 3,058 s on 16 vCPUs (Intel Xeon).", "HSE06 single points on r²SCAN's structures, in the DFT code (72 atoms): 29 s on one H100.", "PBEsol search for the perfect crystal's volume, in the DFT code (4 atoms): 21 s on 8 vCPUs (Intel Xeon).", "PBEsol single points on r²SCAN's structures, in the DFT code, 2 runs (72 atoms): 43 to 127 s each on 16 vCPUs (AMD EPYC, AMD EPYC 9755).", "LDA search for the perfect crystal's volume, in the DFT code (4 atoms): 18 s on 8 vCPUs (Intel Xeon).", "LDA single points on r²SCAN's structures, in the DFT code, 2 runs (72 atoms): 69 to 152 s each on 16 vCPUs (AMD EPYC 9755).", "TASK single points on r²SCAN's structures, in the DFT code, 2 runs (72 atoms): 370 to 383 s each on 16 vCPUs (AMD EPYC 9755, Intel Xeon)."]}